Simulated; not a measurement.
{"formula": "RbGe3As3", "space_group": "Pnma", "property": "point defect", "of": {"defect": "Se on As's site", "site": ["As", "4c", 0.1156, 0.25, 0.4164]}, "method": {"name": "DD-RSH-CAM supercell at one k-point, with the atoms held where r²SCAN+rVV10 left them after a search in PBEsol, and corrected for its size", "program": "VASP 6.6.1, with our DFT code for the band gap and the permittivities, and pydefect 0.10.1 for the correction", "known_error": "Seventeen donors' levels were 0.19 eV from measured ones on average, but the six deeper than 0.1 eV were 0.4 off and the worst 1.7."}, "notes": ["Charges from +1 to −1 were calculated, in a supercell of 84 atoms whose images lie 10.0 Å apart. There, at one mean-value k-point, away from Γ, VASP relaxed 13 defect structures with PBEsol, and then, with r²SCAN+rVV10, the best at each charge that the defect held. A relaxation stops, often at its first step in the second functional, once it is predicted to gain under 4 meV more in the first or 8 meV in the second, and that gain is counted. One that runs out of steps may have up to 50 meV left. The size correction (after Kumagai and Oba) uses a static permittivity of 9.3 to 14.5 by axis. Of three sites it is on the one that is lowest at a charge of +1, by 0.38 and 0.44 eV in PBEsol. Its other charges were started only there, and on another site its levels may differ.", "The exact exchange is cut off at 8.1 Å, the radius of a sphere of the supercell's volume, but the nearest images lie only 10.0 Å apart. A bond's or an ion's electrons spread over an Å or two, so they partly exchange with their own copies, which lowers the valence band, and can put a level in DD-RSH-CAM too high in the gap by perhaps 0.2 eV."], "caution": "Some of these results are doubtful; see the notes after them.", "values": {"stable_charges": null, "transition_levels": null}, "structure": {"cell": {"a": 9.999, "b": 3.823, "c": 19.118}, "sites": [["Rb", "4c", 0.2265, 0.25, 0.0424], ["Ge", "4c", 0.0181, 0.25, 0.6336], ["Ge", "4c", 0.311, 0.25, 0.342], ["Ge", "4c", 0.4117, 0.25, 0.7446], ["As", "4c", 0.0409, 0.25, 0.8663], ["As", "4c", 0.1156, 0.25, 0.4164], ["As", "4c", 0.2406, 0.25, 0.2209]], "relaxed_in": "r²SCAN+rVV10", "starting_structure": "a calculated one from the Materials Project"}, "ground_state": {"method": "r²SCAN+rVV10", "program": "our DFT code", "energy_above_hull_meV_per_atom": 0, "magnetic_order": "none"}, "notes_on_the_results": {"notes": ["VASP then ran DD-RSH-CAM on three of the defect's structures and on the perfect cell, with the atoms held. Those are the states that were stable in r²SCAN or might become so, and the hybrid hasn't tested any other charge. The valence-band top is the perfect cell's highest level, moved by r²SCAN's step from its k-point to the true top, and the gap of 1.3 eV is DD-RSH-CAM's by our DFT code. DD-RSH-CAM's share of exact exchange falls from 100% at short range to 10% at long range, which is the inverse of the crystal's electronic permittivity, and is half way between at 0.4 Å.", "Its levels in DD-RSH-CAM aren't settled, since the exact exchange reaches too far for a supercell of this shape.", "Counting from the valence-band top, the study from r²SCAN+rVV10's energies, in HSE06's gap of 1.2 eV, has (+1/−1) at 0.77 eV. That puts (+1/−1) 0.45 eV below HSE06's conduction-band bottom.", "These further numbers aren't settled. By DD-RSH-CAM's own states, at +1, 0 and −1, (+1/−1) lies 0.30 eV below the conduction-band bottom.", "The remaining notes are on the crystal's structure and ground state.", "At its size, the gap in r²SCAN+rVV10 is typically 20 to 40% too narrow, by our tests, and can be under half the real one."]}, "run_times": {"this_property": ["Our DFT code, r²SCAN DFPT permittivity and Born charges with their ground state (28 atoms, 32 k-points, 216-point k-mesh for the density and further k-points of its own for the field's response): 14 s on one H100 GPU.", "Our DFT code, RPA@r²SCAN dielectric matrix at one q-point with its ground state (28 atoms, 2 k-points, 3,049 empty bands, 100 eV screening cutoff): 4.8 min on 16 vCPUs (AMD EPYC).", "Our DFT code, DD-RSH-CAM single point (28 atoms, 18 k-points): 4.2 min on 32 vCPUs (AMD EPYC).", "Our DFT code, DD-RSH-CAM's screened stand-in single point with band energies (28 atoms, 18 k-points, bands at 4 k-points): 5.7 min on 32 vCPUs (AMD EPYC).", "Our DFT code, r²SCAN single point (28 atoms, 12 k-points): 31 s on 4 vCPUs (Intel Xeon Platinum 8488C).", "Our DFT code, r²SCAN single point (28 atoms, 72 k-points): 12 s on 16 vCPUs (AMD EPYC).", "Our DFT code, r²SCAN single point with band energies, 2 runs (28 atoms): 16 s (32 k-points, bands at 4 k-points) and 25 s (12 k-points, bands at 46 k-points) on 16 vCPUs (AMD EPYC).", "Our DFT code, r²SCAN single point with band energies, 2 runs (28 atoms, 12 k-points): 27 s (bands at 15 k-points) and 34 s (bands at 7 k-points) on 4 vCPUs (Intel Xeon 6975P-C).", "Our DFT code, HSE06 single point with band energies (28 atoms, 18 k-points, bands at 4 k-points): 6.1 min on 32 vCPUs (AMD EPYC).", "Our DFT code, r²SCAN DFPT Γ-point phonons, permittivity and Born charges with their ground state (28 atoms, 32 k-points, 216-point k-mesh for the density and further k-points of its own for the field's response): 5.0 min on 32 vCPUs (AMD EPYC).", "pydefect, finite-size charge corrections, 14 runs: 2 to 3 s each on 4 vCPUs, summing to 37 s.", "Its runs, timed or not, include those on the perfect crystal, and the semilocal search for the defect's structures."]}}